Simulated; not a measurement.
{"formula": "Ca2GeO4", "space_group": "Pnma", "property": "shifts of the vibrations at Γ with pressure", "method": {"name": "harmonic modes at Γ, from force constants by perturbation theory in r²SCAN, in cells with 2% less and more volume, with the shape and atoms relaxed", "program": "The DFT code, with our own scripts for the modes and their slopes", "known_error": "In our tests on 14 insulators without moments, half of 62 measured slopes, all under 10 cm⁻¹ per GPa, were met within 0.4, and nine in ten within 1.1."}, "notes": ["A Grüneisen parameter is −d ln ν/d ln V, and a slope is that times the frequency over the bulk modulus, both at zero pressure and 0 K.", "In our tests, two codes' Grüneisen parameters differed by up to 0.15 for lines above 170 cm⁻¹, and mostly by up to 0.4 for those from 90 to 150, and none under 90 was compared. For a line near 90 cm⁻¹ that pressure softens fast, they were −5.9 and −4.4.", "Polar modes are taken at their transverse frequencies.", "The remaining notes are on the crystal's structure and ground state.", "The gap in r²SCAN is typically 20 to 30% too narrow, by our tests."], "caution": "The crystal's structure or ground state is in some doubt; see the notes after the results.", "values": {"highest_mode_slope_cm-1_per_GPa": 6.2, "highest_mode_gruneisen_parameter": 0.76, "least_gruneisen_parameter_of_modes_from_50_cm-1": -1.3, "modes": [{"frequency_cm-1": 69, "symmetry": "Au", "allowed_in": "neither Raman nor infrared", "gruneisen_parameter": -1.3, "slope_cm-1_per_GPa": -1.0, "kinetic_energy_and_motion": "Ca 54%, Ge 23%, O 23%"}, {"frequency_cm-1": 97, "symmetry": "B3u", "allowed_in": "infrared", "gruneisen_parameter": 1.3, "slope_cm-1_per_GPa": 1.4, "kinetic_energy_and_motion": "Ge 41%, Ca 31%, O 28%; shifts GeO₄ groups"}, {"frequency_cm-1": 107, "symmetry": "Au", "allowed_in": "neither Raman nor infrared", "gruneisen_parameter": -1.2, "slope_cm-1_per_GPa": -1.4, "kinetic_energy_and_motion": "Ca 44%, O 29%, Ge 27%"}, {"frequency_cm-1": 111, "symmetry": "B3g", "allowed_in": "Raman", "gruneisen_parameter": 0.1, "slope_cm-1_per_GPa": 0.1, "kinetic_energy_and_motion": "Ca 43%, Ge 33%, O 24%"}, {"frequency_cm-1": 128, "symmetry": "B2u", "allowed_in": "infrared", "gruneisen_parameter": -0.8, "slope_cm-1_per_GPa": -1.1, "kinetic_energy_and_motion": "Ca 80%, O 15%"}, {"frequency_cm-1": 130, "symmetry": "Ag", "allowed_in": "Raman", "gruneisen_parameter": 0.7, "slope_cm-1_per_GPa": 1.0, "kinetic_energy_and_motion": "Ca 39%, Ge 35%, O 26%"}, {"frequency_cm-1": 133, "symmetry": "B1u", "allowed_in": "infrared", "gruneisen_parameter": 1.5, "slope_cm-1_per_GPa": 2.2, "kinetic_energy_and_motion": "Ge 43%, O 29%, Ca 29%; shifts GeO₄ groups"}, {"frequency_cm-1": 139, "symmetry": "Ag", "allowed_in": "Raman", "gruneisen_parameter": 0.4, "slope_cm-1_per_GPa": 0.6, "kinetic_energy_and_motion": "Ge 55%, O 25%, Ca 20%; shifts GeO₄ groups"}, {"frequency_cm-1": 141, "symmetry": "B1g", "allowed_in": "Raman", "gruneisen_parameter": 0.6, "slope_cm-1_per_GPa": 0.9, "kinetic_energy_and_motion": "Ge 58%, O 22%, Ca 20%; shifts GeO₄ groups"}, {"frequency_cm-1": 142, "symmetry": "B2g", "allowed_in": "Raman", "gruneisen_parameter": 0.7, "slope_cm-1_per_GPa": 1.1, "kinetic_energy_and_motion": "Ge 57%, O 23%, Ca 20%; shifts GeO₄ groups"}, {"frequency_cm-1": 166, "symmetry": "Au", "allowed_in": "neither Raman nor infrared", "gruneisen_parameter": 0.7, "slope_cm-1_per_GPa": 1.3, "kinetic_energy_and_motion": "Ca 81%"}, {"frequency_cm-1": 174, "symmetry": "B2g", "allowed_in": "Raman", "gruneisen_parameter": 0.99, "slope_cm-1_per_GPa": 1.9, "kinetic_energy_and_motion": "Ge 47%, O 29%, Ca 24%; shifts GeO₄ groups"}, {"frequency_cm-1": 182, "symmetry": "B1u", "allowed_in": "infrared", "gruneisen_parameter": 0.37, "slope_cm-1_per_GPa": 0.7, "kinetic_energy_and_motion": "Ca 75%, Ge 18%"}, {"frequency_cm-1": 184, "symmetry": "B3u", "allowed_in": "infrared", "gruneisen_parameter": 0.9, "slope_cm-1_per_GPa": 1.8, "kinetic_energy_and_motion": "Ca 71%, Ge 22%"}, {"frequency_cm-1": 186, "symmetry": "B2u", "allowed_in": "infrared", "gruneisen_parameter": 0.63, "slope_cm-1_per_GPa": 1.3, "kinetic_energy_and_motion": "Ca 87%"}, {"frequency_cm-1": 195, "symmetry": "B2u", "allowed_in": "infrared", "gruneisen_parameter": 1.3, "slope_cm-1_per_GPa": 2.8, "kinetic_energy_and_motion": "Ca 78%"}, {"frequency_cm-1": 199, "symmetry": "B1u", "allowed_in": "infrared", "gruneisen_parameter": 0.19, "slope_cm-1_per_GPa": 0.4, "kinetic_energy_and_motion": "Ca 73%, O 27%"}, {"frequency_cm-1": 200, "symmetry": "B3u", "allowed_in": "infrared", "gruneisen_parameter": 1.19, "slope_cm-1_per_GPa": 2.6, "kinetic_energy_and_motion": "Ca 87%"}, {"frequency_cm-1": 205, "symmetry": "B3g", "allowed_in": "Raman", "gruneisen_parameter": 1.19, "slope_cm-1_per_GPa": 2.6, "kinetic_energy_and_motion": "O 40%, Ge 36%, Ca 23%"}, {"frequency_cm-1": 216, "symmetry": "Au", "allowed_in": "neither Raman nor infrared", "gruneisen_parameter": 1.61, "slope_cm-1_per_GPa": 3.8, "kinetic_energy_and_motion": "Ca 80%, O 20%"}, {"frequency_cm-1": 218, "symmetry": "B1u", "allowed_in": "infrared", "gruneisen_parameter": 1.41, "slope_cm-1_per_GPa": 3.4, "kinetic_energy_and_motion": "Ca 78%, Ge 18%"}, {"frequency_cm-1": 221, "symmetry": "Ag", "allowed_in": "Raman", "gruneisen_parameter": 1.66, "slope_cm-1_per_GPa": 4.0, "kinetic_energy_and_motion": "Ca 50%, Ge 29%, O 21%"}, {"frequency_cm-1": 224, "symmetry": "B1g", "allowed_in": "Raman", "gruneisen_parameter": 2.23, "slope_cm-1_per_GPa": 5.5, "kinetic_energy_and_motion": "Ca 53%, O 32%"}, {"frequency_cm-1": 230, "symmetry": "B3g", "allowed_in": "Raman", "gruneisen_parameter": 2.35, "slope_cm-1_per_GPa": 5.9, "kinetic_energy_and_motion": "O 67%, Ca 30%; turns GeO₄ groups"}, {"frequency_cm-1": 233, "symmetry": "B2g", "allowed_in": "Raman", "gruneisen_parameter": 1.62, "slope_cm-1_per_GPa": 4.1, "kinetic_energy_and_motion": "Ca 56%, Ge 23%, O 21%"}, {"frequency_cm-1": 241, "symmetry": "B1g", "allowed_in": "Raman", "gruneisen_parameter": 1.32, "slope_cm-1_per_GPa": 3.5, "kinetic_energy_and_motion": "O 87%; turns GeO₄ groups"}, {"frequency_cm-1": 245, "symmetry": "B2u", "allowed_in": "infrared", "gruneisen_parameter": 2.18, "slope_cm-1_per_GPa": 5.8, "kinetic_energy_and_motion": "O 74%, Ca 25%; turns GeO₄ groups"}, {"frequency_cm-1": 249, "symmetry": "Ag", "allowed_in": "Raman", "gruneisen_parameter": 2.21, "slope_cm-1_per_GPa": 6.0, "kinetic_energy_and_motion": "Ca 81%"}, {"frequency_cm-1": 259, "symmetry": "B3u", "allowed_in": "infrared", "gruneisen_parameter": 1.95, "slope_cm-1_per_GPa": 5.5, "kinetic_energy_and_motion": "Ca 54%, O 46%"}, {"frequency_cm-1": 262, "symmetry": "Au", "allowed_in": "neither Raman nor infrared", "gruneisen_parameter": 1.5, "slope_cm-1_per_GPa": 4.3, "kinetic_energy_and_motion": "O 66%, Ca 32%; turns GeO₄ groups"}, {"frequency_cm-1": 265, "symmetry": "B2g", "allowed_in": "Raman", "gruneisen_parameter": 0.79, "slope_cm-1_per_GPa": 2.3, "kinetic_energy_and_motion": "Ca 70%, O 17%"}, {"frequency_cm-1": 278, "symmetry": "Ag", "allowed_in": "Raman", "gruneisen_parameter": 1.37, "slope_cm-1_per_GPa": 4.2, "kinetic_energy_and_motion": "O 99%; turns GeO₄ groups"}, {"frequency_cm-1": 282, "symmetry": "B2u", "allowed_in": "infrared", "gruneisen_parameter": 0.97, "slope_cm-1_per_GPa": 3.0, "kinetic_energy_and_motion": "Ca 63%, Ge 19%, O 18%"}, {"frequency_cm-1": 283, "symmetry": "B1u", "allowed_in": "infrared", "gruneisen_parameter": 1.72, "slope_cm-1_per_GPa": 5.3, "kinetic_energy_and_motion": "Ca 66%, O 24%"}, {"frequency_cm-1": 290, "symmetry": "B2g", "allowed_in": "Raman", "gruneisen_parameter": 1.75, "slope_cm-1_per_GPa": 5.5, "kinetic_energy_and_motion": "O 90%; turns GeO₄ groups"}, {"frequency_cm-1": 291, "symmetry": "B3u", "allowed_in": "infrared", "gruneisen_parameter": 1.56, "slope_cm-1_per_GPa": 5.0, "kinetic_energy_and_motion": "Ca 78%"}, {"frequency_cm-1": 292, "symmetry": "Au", "allowed_in": "neither Raman nor infrared", "gruneisen_parameter": 1.56, "slope_cm-1_per_GPa": 5.0, "kinetic_energy_and_motion": "O 50%, Ca 43%"}, {"frequency_cm-1": 296, "symmetry": "B1u", "allowed_in": "infrared", "gruneisen_parameter": 1.92, "slope_cm-1_per_GPa": 6.2, "kinetic_energy_and_motion": "O 69%, Ca 28%"}, {"frequency_cm-1": 302, "symmetry": "Au", "allowed_in": "neither Raman nor infrared", "gruneisen_parameter": 2.31, "slope_cm-1_per_GPa": 7.6, "kinetic_energy_and_motion": "O 52%, Ca 43%"}, {"frequency_cm-1": 305, "symmetry": "B1g", "allowed_in": "Raman", "gruneisen_parameter": 1.93, "slope_cm-1_per_GPa": 6.4, "kinetic_energy_and_motion": "O 90%; turns GeO₄ groups"}, {"frequency_cm-1": 305, "symmetry": "B3g", "allowed_in": "Raman", "gruneisen_parameter": 1.53, "slope_cm-1_per_GPa": 5.1, "kinetic_energy_and_motion": "O 99%; turns GeO₄ groups"}, {"frequency_cm-1": 307, "symmetry": "B2u", "allowed_in": "infrared", "gruneisen_parameter": 2.3, "slope_cm-1_per_GPa": 7.7, "kinetic_energy_and_motion": "O 89%; turns GeO₄ groups"}, {"frequency_cm-1": 315, "symmetry": "B3u", "allowed_in": "infrared", "gruneisen_parameter": 1.43, "slope_cm-1_per_GPa": 4.9, "kinetic_energy_and_motion": "O 62%, Ca 36%"}, {"frequency_cm-1": 345, "symmetry": "B3u", "allowed_in": "infrared", "gruneisen_parameter": 1.23, "slope_cm-1_per_GPa": 4.6, "kinetic_energy_and_motion": "Ca 71%, O 27%"}, {"frequency_cm-1": 347, "symmetry": "B1g", "allowed_in": "Raman", "gruneisen_parameter": 0.96, "slope_cm-1_per_GPa": 3.6, "kinetic_energy_and_motion": "O 100%; bends GeO₄ groups"}, {"frequency_cm-1": 352, "symmetry": "B3g", "allowed_in": "Raman", "gruneisen_parameter": 1.29, "slope_cm-1_per_GPa": 5.0, "kinetic_energy_and_motion": "O 98%; bends GeO₄ groups"}, {"frequency_cm-1": 354, "symmetry": "B1u", "allowed_in": "infrared", "gruneisen_parameter": 1.37, "slope_cm-1_per_GPa": 5.3, "kinetic_energy_and_motion": "Ca 60%, O 33%"}, {"frequency_cm-1": 357, "symmetry": "Ag", "allowed_in": "Raman", "gruneisen_parameter": 1.58, "slope_cm-1_per_GPa": 6.2, "kinetic_energy_and_motion": "O 88%; bends GeO₄ groups"}, {"frequency_cm-1": 359, "symmetry": "B2u", "allowed_in": "infrared", "gruneisen_parameter": 0.93, "slope_cm-1_per_GPa": 3.6, "kinetic_energy_and_motion": "O 81%; bends GeO₄ groups"}, {"frequency_cm-1": 367, "symmetry": "B2g", "allowed_in": "Raman", "gruneisen_parameter": 1.45, "slope_cm-1_per_GPa": 5.8, "kinetic_energy_and_motion": "O 95%; bends GeO₄ groups"}, {"frequency_cm-1": 368, "symmetry": "Au", "allowed_in": "neither Raman nor infrared", "gruneisen_parameter": 0.79, "slope_cm-1_per_GPa": 3.2, "kinetic_energy_and_motion": "O 80%; bends GeO₄ groups"}, {"frequency_cm-1": 372, "symmetry": "B3u", "allowed_in": "infrared", "gruneisen_parameter": 0.44, "slope_cm-1_per_GPa": 1.8, "kinetic_energy_and_motion": "O 67%, Ge 21%; bends GeO₄ groups"}, {"frequency_cm-1": 380, "symmetry": "Au", "allowed_in": "neither Raman nor infrared", "gruneisen_parameter": 0.95, "slope_cm-1_per_GPa": 3.9, "kinetic_energy_and_motion": "O 86%; bends GeO₄ groups"}, {"frequency_cm-1": 381, "symmetry": "B2u", "allowed_in": "infrared", "gruneisen_parameter": 1.01, "slope_cm-1_per_GPa": 4.2, "kinetic_energy_and_motion": "O 88%; bends GeO₄ groups"}, {"frequency_cm-1": 387, "symmetry": "B1u", "allowed_in": "infrared", "gruneisen_parameter": 1.05, "slope_cm-1_per_GPa": 4.4, "kinetic_energy_and_motion": "O 58%, Ca 34%; bends GeO₄ groups"}, {"frequency_cm-1": 411, "symmetry": "Ag", "allowed_in": "Raman", "gruneisen_parameter": 0.52, "slope_cm-1_per_GPa": 2.3, "kinetic_energy_and_motion": "O 87%; bends GeO₄ groups"}, {"frequency_cm-1": 417, "symmetry": "B3u", "allowed_in": "infrared", "gruneisen_parameter": 1.38, "slope_cm-1_per_GPa": 6.3, "kinetic_energy_and_motion": "O 82%, Ca 15%; bends GeO₄ groups"}, {"frequency_cm-1": 419, "symmetry": "B1u", "allowed_in": "infrared", "gruneisen_parameter": 0.95, "slope_cm-1_per_GPa": 4.4, "kinetic_energy_and_motion": "O 75%, Ge 20%; bends GeO₄ groups"}, {"frequency_cm-1": 424, "symmetry": "B1u", "allowed_in": "infrared", "gruneisen_parameter": 0.8, "slope_cm-1_per_GPa": 3.7, "kinetic_energy_and_motion": "O 85%; bends GeO₄ groups"}, {"frequency_cm-1": 430, "symmetry": "B3u", "allowed_in": "infrared", "gruneisen_parameter": 0.87, "slope_cm-1_per_GPa": 4.1, "kinetic_energy_and_motion": "O 70%, Ge 23%; bends GeO₄ groups"}, {"frequency_cm-1": 452, "symmetry": "Ag", "allowed_in": "Raman", "gruneisen_parameter": 0.96, "slope_cm-1_per_GPa": 4.7, "kinetic_energy_and_motion": "O 81%, Ge 17%; bends GeO₄ groups"}, {"frequency_cm-1": 459, "symmetry": "B2g", "allowed_in": "Raman", "gruneisen_parameter": 0.86, "slope_cm-1_per_GPa": 4.3, "kinetic_energy_and_motion": "O 87%; bends GeO₄ groups"}, {"frequency_cm-1": 460, "symmetry": "B3g", "allowed_in": "Raman", "gruneisen_parameter": 0.53, "slope_cm-1_per_GPa": 2.7, "kinetic_energy_and_motion": "O 91%; bends GeO₄ groups"}, {"frequency_cm-1": 468, "symmetry": "B1g", "allowed_in": "Raman", "gruneisen_parameter": 0.57, "slope_cm-1_per_GPa": 2.9, "kinetic_energy_and_motion": "O 89%; bends GeO₄ groups"}, {"frequency_cm-1": 475, "symmetry": "B2g", "allowed_in": "Raman", "gruneisen_parameter": 0.88, "slope_cm-1_per_GPa": 4.6, "kinetic_energy_and_motion": "O 74%; bends GeO₄ groups"}, {"frequency_cm-1": 657, "symmetry": "Ag", "allowed_in": "Raman", "gruneisen_parameter": 0.63, "slope_cm-1_per_GPa": 4.5, "kinetic_energy_and_motion": "O 83%, Ge 17%; stretches Ge–O antisymmetrically"}, {"frequency_cm-1": 662, "symmetry": "B2g", "allowed_in": "Raman", "gruneisen_parameter": 0.62, "slope_cm-1_per_GPa": 4.5, "kinetic_energy_and_motion": "O 83%, Ge 17%; stretches Ge–O antisymmetrically"}, {"frequency_cm-1": 673, "symmetry": "B3u", "allowed_in": "infrared", "gruneisen_parameter": 0.62, "slope_cm-1_per_GPa": 4.6, "kinetic_energy_and_motion": "O 84%; stretches Ge–O antisymmetrically"}, {"frequency_cm-1": 675, "symmetry": "B2u", "allowed_in": "infrared", "gruneisen_parameter": 0.58, "slope_cm-1_per_GPa": 4.3, "kinetic_energy_and_motion": "O 82%, Ge 17%; stretches Ge–O antisymmetrically"}, {"frequency_cm-1": 676, "symmetry": "B3g", "allowed_in": "Raman", "gruneisen_parameter": 0.57, "slope_cm-1_per_GPa": 4.2, "kinetic_energy_and_motion": "O 82%, Ge 18%; stretches Ge–O antisymmetrically"}, {"frequency_cm-1": 688, "symmetry": "Au", "allowed_in": "neither Raman nor infrared", "gruneisen_parameter": 0.53, "slope_cm-1_per_GPa": 4.0, "kinetic_energy_and_motion": "O 81%, Ge 19%; stretches Ge–O antisymmetrically"}, {"frequency_cm-1": 692, "symmetry": "B1g", "allowed_in": "Raman", "gruneisen_parameter": 0.52, "slope_cm-1_per_GPa": 3.9, "kinetic_energy_and_motion": "O 80%, Ge 20%; stretches Ge–O antisymmetrically"}, {"frequency_cm-1": 727, "symmetry": "B1u", "allowed_in": "infrared", "gruneisen_parameter": 0.62, "slope_cm-1_per_GPa": 4.9, "kinetic_energy_and_motion": "O 88%; stretches Ge–O"}, {"frequency_cm-1": 732, "symmetry": "Ag", "allowed_in": "Raman", "gruneisen_parameter": 0.56, "slope_cm-1_per_GPa": 4.5, "kinetic_energy_and_motion": "O 95%; stretches Ge–O"}, {"frequency_cm-1": 734, "symmetry": "B1u", "allowed_in": "infrared", "gruneisen_parameter": 0.58, "slope_cm-1_per_GPa": 4.7, "kinetic_energy_and_motion": "O 89%; stretches Ge–O"}, {"frequency_cm-1": 736, "symmetry": "B3u", "allowed_in": "infrared", "gruneisen_parameter": 0.57, "slope_cm-1_per_GPa": 4.5, "kinetic_energy_and_motion": "O 95%; stretches Ge–O"}, {"frequency_cm-1": 740, "symmetry": "B3u", "allowed_in": "infrared", "gruneisen_parameter": 0.78, "slope_cm-1_per_GPa": 6.3, "kinetic_energy_and_motion": "O 84%, Ge 16%; stretches Ge–O antisymmetrically"}, {"frequency_cm-1": 743, "symmetry": "B2g", "allowed_in": "Raman", "gruneisen_parameter": 0.61, "slope_cm-1_per_GPa": 5.0, "kinetic_energy_and_motion": "O 99%; stretches Ge–O symmetrically"}, {"frequency_cm-1": 744, "symmetry": "B1u", "allowed_in": "infrared", "gruneisen_parameter": 0.71, "slope_cm-1_per_GPa": 5.8, "kinetic_energy_and_motion": "O 83%, Ge 15%; stretches Ge–O antisymmetrically"}, {"frequency_cm-1": 748, "symmetry": "Ag", "allowed_in": "Raman", "gruneisen_parameter": 0.78, "slope_cm-1_per_GPa": 6.4, "kinetic_energy_and_motion": "O 87%; stretches Ge–O antisymmetrically"}, {"frequency_cm-1": 753, "symmetry": "B2g", "allowed_in": "Raman", "gruneisen_parameter": 0.76, "slope_cm-1_per_GPa": 6.2, "kinetic_energy_and_motion": "O 82%, Ge 17%; stretches Ge–O antisymmetrically"}], "bulk_modulus_GPa": 92, "percent_change_of_axes_for_1_percent_of_volume": {"a": 0.46, "b": 0.32, "c": 0.21}}, "structure": {"cell": {"a": 11.388, "b": 6.778, "c": 5.238}, "sites": [["Ca", "4a", 0, 0, 0], ["Ca", "4c", 0.2204, 0.25, 0.4922], ["Ge", "4c", 0.4039, 0.25, 0.9303], ["O", "4c", 0.0461, 0.25, 0.7124], ["O", "4c", 0.4072, 0.25, 0.2634], ["O", "8d", 0.1637, 0.5438, 0.2837]], "relaxed_in": "r²SCAN", "starting_structure": "a measured one from the Crystallography Open Database"}, "ground_state": {"method": "r²SCAN", "program": "dft", "energy_above_hull_meV_per_atom": 0, "magnetic_order": "none"}, "notes_on_the_results": {"notes": ["A separate calculation of its harmonic spectrum, by frozen waves, found no imaginary mode at its own wavevectors.", "The remaining notes are on the crystal's structure and ground state.", "Learned potentials relaxed some other structures of this formula and put them higher, and DFT didn't calculate them, so one may still be lower."]}, "run_times": {"this_property": ["r²SCAN relaxation in a fixed cell, 6 runs (28 atoms, 108 k-points): from 13 s to 20 s (both of those: 2 steps) on 16 vCPUs (AMD EPYC), summing to 1.8 min.", "r²SCAN DFPT Γ-point phonons with their ground state, 3 runs (28 atoms, 24 k-points): 48 to 55 s each on 16 vCPUs (AMD EPYC), summing to 2.6 min.", "Together these used 70 vCPU-minutes."]}}